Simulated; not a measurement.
{"material": "PdSn on diamond(110)", "family": "contacts to diamond", "design": {"semiconductor": "diamond", "face": "(110)", "contact": "PdSn", "termination": null}, "name": "PdSn on diamond(110)", "semiconductor": "diamond", "semiconductor_face": "(110)", "contact": "PdSn", "contact_structure": "relaxed from COD 9008938", "contact_space_group": "Pnma", "spin": "none, so any magnetic order is left out", "terminating_element": null, "segregated_element": null, "method": "Periodic cells of alternating semiconductor and contact, each with two interfaces and its own orientation of the contact, which takes the strain. The learned potential PET-MAD chose each cell's endings and arrangement. Our DFT code then relaxed all but the semiconductor's middle in r²SCAN (PAW, 480 eV). A barrier joins r²SCAN's Fermi level to the bulk's HSE06 band edges through the electrostatic potential in that middle, with spin–orbit coupling in the valence edge. It and the interface energy are means of the cell's two interfaces. The interface energy is against the bulk semiconductor and the strained contact, whose strain energy is the learned potential's, at the chemical potentials given, which are in the middle of any range that is left free, and against the pure element for any added atoms. That with no reservoir has each cell at the potentials that favour it least, of those that the two crystals allow. A relaxation has settled once its forces are under 0.12 eV/Å and the next step promises under 0.03 eV, or once they are under 0.35 eV/Å and two steps have gained under 0.03 eV.", "check_against_measurements": {"summary": "This method failed its comparison with measurements on such contacts. Against published hole barriers of 38 contacts on bare or terminated diamond, it was 0.62 eV off (root mean square), and 0.31 eV too high on average. The difference between two contacts or terminations was 0.66 eV off, which ties with the 0.67 eV of predicting none. Compounds and interface energies are unchecked. That comparison came before terminated faces were made to keep their order, and a rerun of most of those cases was no better. The calculated gap is 5.30 eV, against a measured 5.47 (as quoted by Baumann and Nemanich, Journal of Applied Physics 83, 2072, 1998). So these values are this method's, and aren't known to be a real contact's.", "properties": {}}, "notes": ["every interface is clean and at 0 K; the search lets the outer 3 to 4 Å of each crystal mix, which for a reactive metal can take up most or all of the contact, as that may be only 11 Å thick", "the search is short and can miss the lowest arrangement, and the barriers have no image lowering or band bending", "the k-mesh is shifted to leave out the zone's centre, so states at a band's very edge aren't sampled; a negative barrier means that the Fermi level lies in the band, and its size is rough", "VASP supplied the band edges' small steps from the k-mesh to the true extrema, and the spin–orbit shift"], "electron_barrier_eV": 4.03, "hole_barrier_eV": 1.27, "hse06_band_gap_eV": 5.3, "interface_energy_J_per_m2": 4.39, "interface_energy_with_no_reservoir_J_per_m2": 4.78, "values_are": "means over the cells", "cells_without_a_result": 0, "barrier_standard_error_eV": 0.1, "barrier_standard_error_is": "from the 0.14 eV by which such a contact's cells usually scatter", "chemical_potentials_against_the_elements_eV": {"C": 0.0, "Pd": -0.57, "Sn": -0.57}, "cells": [{"contact_face": "(111)", "contact_strains_percent": [4.5, -2.6], "area_angstrom2": 53.8, "formula": "C144Pd16Sn20", "electron_barrier_eV": 4.03, "hole_barrier_eV": 1.26, "interface_energy_J_per_m2": 4.36, "k_mesh": [4, 4, 1], "largest_force_eV_per_angstrom": 0.271, "relaxation_settled": true, "thickest_mixed_layer_angstrom": 0.0, "contact_atoms": 36, "contact_atoms_over_3.6_angstrom_from_the_semiconductors": 24, "structure_from_the_learned_potential": {"lattice_angstrom": [[2.518, 7.121, 0.0], [-7.553, 0.0, 0.0], [1.35, -0.698, 29.093]], "species": ["Sn", "Pd", "Pd", "Pd", "Pd", "Sn", "Sn", "Sn", "Sn", "C", "C", "C", "C", "C", "C", "C", "C", "C", "C", "C", "C", "C", "C", "C", "C", "C", "C", "C", "C", "C", "C", "C", "C", "C", "C", "C", "C", "C", "C", "C", "C", "C", "C", "C", "C", "C", "C", "C", "C", "C", "C", "C", "C", "C", "C", "C", "C", "C", "C", "C", "C", "C", "C", "C", "C", "C", "C", "C", "C", "C", "C", "C", "C", "C", "C", "C", "C", "C", "C", "C", "C", "C", "C", "C", "C", "C", "C", "C", "C", "C", "C", "C", "C", "C", "C", "C", "C", "C", "C", "C", "C", "C", "C", "C", "C", "C", "C", "C", "C", "C", "C", "C", "C", "C", "C", "C", "C", "C", "C", "C", "C", "C", "C", "C", "C", "C", "C", "C", "C", "C", "C", "C", "C", "C", "C", "C", "C", "C", "C", "C", "C", "C", "C", "C", "C", "C", "C", "C", "C", "C", "C", "C", "C", "Sn", "Sn", "Sn", "Sn", "Pd", "Pd", "Pd", "Pd", "Sn", "Sn", "Sn", "Pd", "Sn", "Pd", "Pd", "Sn", "Pd", "Sn", "Sn", "Pd", "Sn", "Pd", "Pd", "Sn", "Pd", "Sn", "Sn"], "cartesian_positions_angstrom": [[-1.658, 1.892, -11.185], [0.52, 3.634, -11.227], [0.184, 6.468, -10.368], [-3.201, 6.316, -10.193], [-5.717, 2.136, -9.122], [-3.506, 3.913, -8.623], [-0.346, 0.476, -8.654], [0.147, 4.24, -8.577], [-3.883, 0.256, -8.476], [-5.05, 6.191, -6.941], [-2.529, 2.62, -6.945], [-1.237, 1.827, -6.946], [-3.762, 5.386, -6.941], [1.228, 5.383, -6.926], [-2.47, 6.17, -6.908], [-6.292, 1.872, -6.888], [-5.026, 2.6, -6.882], [-0.001, 2.671, -6.87], [-3.768, 1.772, -6.849], [-1.223, 5.351, -6.848], [-0.013, 6.208, -6.826], [-6.292, 0.856, -5.708], [-0.004, -0.006, -5.689], [-5.029, 3.598, -5.697], [-2.52, 3.549, -5.686], [-1.258, 0.888, -5.692], [-3.768, 4.458, -5.692], [1.253, 4.45, -5.679], [-5.028, -0.011, -5.672], [-1.263, 4.421, -5.662], [-0.002, 3.571, -5.651], [-2.517, 0.018, -5.649], [-3.772, 0.874, -5.631], [-2.522, 2.662, -4.41], [-1.253, 1.78, -4.418], [-5.038, 6.23, -4.408], [-5.038, 2.674, -4.415], [-6.292, 1.778, -4.417], [-3.782, 5.335, -4.412], [-2.529, 6.228, -4.402], [1.256, 5.341, -4.411], [0.006, 2.671, -4.401], [-1.267, 5.337, -4.4], [-0.002, 6.232, -4.392], [-3.784, 1.78, -4.398], [-2.518, 0.0, -3.147], [-1.259, 4.451, -3.147], [-2.518, 3.561, -3.147], [-3.777, 0.89, -3.147], [-7.553, 0.0, -3.147], [1.259, 4.451, -3.147], [0.0, 3.561, -3.147], [-1.259, 0.89, -3.147], [-5.036, 0.0, -3.147], [-3.777, 4.451, -3.147], [-5.036, 3.561, -3.147], [-6.294, 0.89, -3.147], [-1.259, 1.78, -1.888], [0.0, 6.231, -1.888], [-1.259, 5.341, -1.888], [-2.518, 2.67, -1.888], [-6.294, 1.78, -1.888], [-5.036, 6.231, -1.888], [1.259, 5.341, -1.888], [0.0, 2.67, -1.888], [-3.777, 1.78, -1.888], [-2.518, 6.231, -1.888], [-3.777, 5.341, -1.888], [-5.036, 2.67, -1.888], [0.0, 3.561, -0.629], [-1.259, 0.89, -0.629], [-2.518, 0.0, -0.629], [-1.259, 4.451, -0.629], [-5.036, 3.561, -0.629], [-6.294, 0.89, -0.629], [0.0, 0.0, -0.629], [1.259, 4.451, -0.629], [-2.518, 3.561, -0.629], [-3.777, 0.89, -0.629], [-5.036, 0.0, -0.629], [-3.777, 4.451, -0.629], [1.259, 5.341, 0.629], [0.0, 2.67, 0.629], [-1.259, 1.78, 0.629], [0.0, 6.231, 0.629], [-3.777, 5.341, 0.629], [-5.036, 2.67, 0.629], [-6.294, 1.78, 0.629], [-5.036, 6.231, 0.629], [-1.259, 5.341, 0.629], [-2.518, 2.67, 0.629], [-3.777, 1.78, 0.629], [-2.518, 6.231, 0.629], [-7.553, 0.0, 1.888], [1.259, 4.451, 1.888], [0.0, 3.561, 1.888], [-1.259, 0.89, 1.888], [-5.036, 0.0, 1.888], [-3.777, 4.451, 1.888], [-5.036, 3.561, 1.888], [-6.294, 0.89, 1.888], [-2.518, 0.0, 1.888], [-1.259, 4.451, 1.888], [-2.518, 3.561, 1.888], [-3.777, 0.89, 1.888], [-6.294, 1.78, 3.147], [-5.036, 6.231, 3.147], [1.259, 5.341, 3.147], [0.0, 2.67, 3.147], [-3.777, 1.78, 3.147], [-2.518, 6.231, 3.147], [-3.777, 5.341, 3.147], [-5.036, 2.67, 3.147], [-1.259, 1.78, 3.147], [0.0, 6.231, 3.147], [-1.259, 5.341, 3.147], [-2.518, 2.67, 3.147], [-3.772, 4.45, 4.397], [-3.768, 0.893, 4.395], [-5.038, 3.559, 4.396], [-0.0, -0.001, 4.401], [-6.295, 0.886, 4.407], [1.26, 4.453, 4.409], [-2.512, 3.561, 4.402], [-5.027, 0.004, 4.407], [-1.258, 4.452, 4.418], [-1.252, 0.895, 4.415], [-2.511, -0.0, 4.416], [0.005, 3.562, 4.409], [-3.776, 1.796, 5.63], [-5.038, 2.646, 5.651], [-5.028, 6.222, 5.648], [-3.768, 5.373, 5.654], [-2.519, 2.679, 5.672], [-6.3, 1.774, 5.68], [1.269, 5.345, 5.674], [-1.26, 5.34, 5.691], [-2.511, 6.246, 5.687], [0.01, 2.679, 5.691], [-0.0, 6.202, 5.702], [-1.253, 1.815, 5.708], [-5.003, 3.586, 6.82], [-3.794, 4.446, 6.844], [-3.775, 0.9, 6.85], [0.002, -0.0, 6.868], [-2.522, 0.068, 6.887], [-1.26, 0.802, 6.89], [-2.546, 3.628, 6.902], [1.304, 4.408, 6.914], [-1.257, 4.413, 6.94], [-5.017, 0.056, 6.944], [-6.313, 0.848, 6.941], [0.027, 3.606, 6.94], [-3.65, 2.417, 8.469], [-5.173, 5.551, 8.569], [-1.494, 5.895, 8.615], [0.385, 2.203, 8.651], [-1.787, 0.575, 9.134], [-1.815, 3.482, 10.194], [-5.203, 3.322, 10.365], [2.014, 6.161, 11.225], [-5.876, 0.775, 11.192], [-1.967, 1.27, 11.714], [0.268, 4.018, 11.826], [-1.17, 6.25, 11.284], [-3.42, 4.59, 11.971], [-4.233, 2.015, 12.992], [0.223, 1.718, 13.353], [1.996, 6.154, 13.981], [-0.262, 4.545, 14.435], [-1.702, 6.742, 14.209], [-1.97, 2.359, 14.894], [-3.407, 4.556, 14.653], [-5.671, 2.944, 15.115], [-6.415, 0.254, 15.742], [-1.962, -0.038, 16.107], [-0.25, 4.507, 17.121], [-2.494, 2.837, 17.805], [-3.934, 5.075, 17.267], [-4.23, 0.709, 17.391]]}, "structure_relaxed_in_r2scan": {"lattice_angstrom": [[2.518, 7.121, 0.0], [-7.553, 0.0, 0.0], [1.4, -0.798, 29.14]], "species": ["Sn", "Pd", "Pd", "Pd", "Pd", "Sn", "Sn", "Sn", "Sn", "C", "C", "C", "C", "C", "C", "C", "C", "C", "C", "C", "C", "C", "C", "C", "C", "C", "C", "C", "C", "C", "C", "C", "C", "C", "C", "C", "C", "C", "C", "C", "C", "C", "C", "C", "C", "C", "C", "C", "C", "C", "C", "C", "C", "C", "C", "C", "C", "C", "C", "C", "C", "C", "C", "C", "C", "C", "C", "C", "C", "C", "C", "C", "C", "C", "C", "C", "C", "C", "C", "C", "C", "C", "C", "C", "C", "C", "C", "C", "C", "C", "C", "C", "C", "C", "C", "C", "C", "C", "C", "C", "C", "C", "C", "C", "C", "C", "C", "C", "C", "C", "C", "C", "C", "C", "C", "C", "C", "C", "C", "C", "C", "C", "C", "C", "C", "C", "C", "C", "C", "C", "C", "C", "C", "C", "C", "C", "C", "C", "C", "C", "C", "C", "C", "C", "C", "C", "C", "C", "C", "C", "C", "C", "C", "Sn", "Sn", "Sn", "Sn", "Pd", "Pd", "Pd", "Pd", "Sn", "Sn", "Sn", "Pd", "Sn", "Pd", "Pd", "Sn", "Pd", "Sn", "Sn", "Pd", "Sn", "Pd", "Pd", "Sn", "Pd", "Sn", "Sn"], "cartesian_positions_angstrom": [[-1.662, 1.942, -11.297], [0.546, 3.725, -11.248], [0.187, 6.581, -10.396], [-3.255, 6.371, -10.206], [-5.806, 2.072, -9.127], [-3.529, 3.911, -8.618], [-0.429, 0.463, -8.659], [0.145, 4.266, -8.564], [-3.939, 0.236, -8.47], [-5.06, 6.191, -6.944], [-2.532, 2.614, -6.938], [-1.24, 1.833, -6.946], [-3.775, 5.38, -6.937], [1.215, 5.388, -6.911], [-2.486, 6.172, -6.9], [-6.292, 1.881, -6.88], [-5.03, 2.598, -6.868], [-0.0, 2.671, -6.86], [-3.771, 1.778, -6.849], [-1.241, 5.359, -6.826], [-0.033, 6.208, -6.814], [-6.295, 0.852, -5.71], [-0.009, -0.004, -5.694], [-5.033, 3.598, -5.692], [-2.527, 3.553, -5.687], [-1.26, 0.889, -5.688], [-3.776, 4.462, -5.688], [1.249, 4.456, -5.675], [-5.032, -0.01, -5.669], [-1.266, 4.416, -5.66], [-0.005, 3.574, -5.647], [-2.521, 0.029, -5.643], [-3.779, 0.876, -5.63], [-2.522, 2.665, -4.411], [-1.257, 1.78, -4.416], [-5.039, 6.232, -4.41], [-5.042, 2.673, -4.415], [-6.294, 1.781, -4.422], [-3.779, 5.343, -4.409], [-2.521, 6.228, -4.402], [1.258, 5.344, -4.408], [0.002, 2.664, -4.404], [-1.26, 5.34, -4.399], [0.001, 6.231, -4.393], [-3.784, 1.788, -4.396], [-2.518, 0.0, -3.147], [-1.259, 4.451, -3.147], [-2.518, 3.561, -3.147], [-3.777, 0.89, -3.147], [-7.553, 0.0, -3.147], [1.259, 4.451, -3.147], [0.0, 3.561, -3.147], [-1.259, 0.89, -3.147], [-5.036, 0.0, -3.147], [-3.777, 4.451, -3.147], [-5.036, 3.561, -3.147], [-6.294, 0.89, -3.147], [-1.259, 1.78, -1.888], [0.0, 6.231, -1.888], [-1.259, 5.341, -1.888], [-2.518, 2.67, -1.888], [-6.294, 1.78, -1.888], [-5.036, 6.231, -1.888], [1.259, 5.341, -1.888], [0.0, 2.67, -1.888], [-3.777, 1.78, -1.888], [-2.518, 6.231, -1.888], [-3.777, 5.341, -1.888], [-5.036, 2.67, -1.888], [0.0, 3.561, -0.629], [-1.259, 0.89, -0.629], [-2.518, 0.0, -0.629], [-1.259, 4.451, -0.629], [-5.036, 3.561, -0.629], [-6.294, 0.89, -0.629], [0.0, 0.0, -0.629], [1.259, 4.451, -0.629], [-2.518, 3.561, -0.629], [-3.777, 0.89, -0.629], [-5.036, 0.0, -0.629], [-3.777, 4.451, -0.629], [1.259, 5.341, 0.629], [0.0, 2.67, 0.629], [-1.259, 1.78, 0.629], [0.0, 6.231, 0.629], [-3.777, 5.341, 0.629], [-5.036, 2.67, 0.629], [-6.294, 1.78, 0.629], [-5.036, 6.231, 0.629], [-1.259, 5.341, 0.629], [-2.518, 2.67, 0.629], [-3.777, 1.78, 0.629], [-2.518, 6.231, 0.629], [-7.553, 0.0, 1.888], [1.259, 4.451, 1.888], [0.0, 3.561, 1.888], [-1.259, 0.89, 1.888], [-5.036, 0.0, 1.888], [-3.777, 4.451, 1.888], [-5.036, 3.561, 1.888], [-6.294, 0.89, 1.888], [-2.518, 0.0, 1.888], [-1.259, 4.451, 1.888], [-2.518, 3.561, 1.888], [-3.777, 0.89, 1.888], [-6.294, 1.78, 3.147], [-5.036, 6.231, 3.147], [1.259, 5.341, 3.147], [0.0, 2.67, 3.147], [-3.777, 1.78, 3.147], [-2.518, 6.231, 3.147], [-3.777, 5.341, 3.147], [-5.036, 2.67, 3.147], [-1.259, 1.78, 3.147], [0.0, 6.231, 3.147], [-1.259, 5.341, 3.147], [-2.518, 2.67, 3.147], [-3.774, 4.448, 4.398], [-3.773, 0.888, 4.396], [-5.037, 3.56, 4.397], [-0.006, 0.004, 4.4], [-6.298, 0.885, 4.411], [1.259, 4.444, 4.406], [-2.514, 3.562, 4.405], [-5.031, 0.002, 4.412], [-1.258, 4.447, 4.412], [-1.261, 0.889, 4.418], [-2.517, 0.0, 4.415], [0.001, 3.56, 4.413], [-3.779, 1.795, 5.631], [-5.038, 2.64, 5.647], [-5.037, 6.22, 5.642], [-3.778, 5.378, 5.656], [-2.519, 2.673, 5.671], [-6.298, 1.773, 5.684], [1.265, 5.336, 5.671], [-1.26, 5.333, 5.688], [-2.515, 6.235, 5.689], [0.01, 2.674, 5.696], [-0.003, 6.197, 5.693], [-1.253, 1.812, 5.71], [-5.004, 3.588, 6.813], [-3.793, 4.433, 6.821], [-3.782, 0.896, 6.852], [-0.004, -0.004, 6.859], [-2.53, 0.064, 6.875], [-1.269, 0.783, 6.882], [-2.549, 3.62, 6.897], [1.298, 4.403, 6.905], [-1.262, 4.41, 6.934], [-5.022, 0.059, 6.936], [-6.317, 0.838, 6.95], [0.022, 3.602, 6.942], [-3.613, 2.437, 8.47], [-5.184, 5.523, 8.562], [-1.501, 5.882, 8.614], [0.433, 2.212, 8.659], [-1.739, 0.611, 9.131], [-1.785, 3.439, 10.205], [-5.221, 3.229, 10.394], [1.967, 6.085, 11.247], [-5.893, 0.749, 11.302], [-1.945, 1.215, 11.711], [0.248, 3.972, 11.848], [-1.225, 6.184, 11.298], [-3.435, 4.553, 11.942], [-4.166, 1.97, 13.037], [0.201, 1.721, 13.428], [1.994, 6.126, 13.999], [-0.225, 4.485, 14.494], [-1.642, 6.685, 14.255], [-1.995, 2.343, 14.887], [-3.413, 4.542, 14.638], [-5.633, 2.901, 15.14], [-6.357, 0.18, 15.714], [-1.988, -0.065, 16.102], [-0.2, 4.468, 17.193], [-2.41, 2.832, 17.837], [-3.885, 5.042, 17.286], [-4.21, 0.679, 17.43]]}}, {"contact_face": "(111)", "contact_strains_percent": [4.5, -2.6], "area_angstrom2": 53.8, "formula": "C180Pd15Sn20", "electron_barrier_eV": 4.02, "hole_barrier_eV": 1.28, "interface_energy_J_per_m2": 4.42, "k_mesh": [4, 4, 1], "largest_force_eV_per_angstrom": 0.273, "relaxation_settled": true, "thickest_mixed_layer_angstrom": 0.0, "contact_atoms": 35, "contact_atoms_over_3.6_angstrom_from_the_semiconductors": 24, "structure_from_the_learned_potential": {"lattice_angstrom": [[-2.518, 7.121, 0.0], [-7.553, 0.0, 0.0], [3.29, -1.517, 32.867]], "species": ["Sn", "Pd", "Pd", "Pd", "Pd", "Sn", "Sn", "Sn", "Sn", "C", "C", "C", "C", "C", "C", "C", "C", "C", "C", "C", "C", "C", "C", "C", "C", "C", "C", "C", "C", "C", "C", "C", "C", "C", "C", "C", "C", "C", "C", "C", "C", "C", "C", "C", "C", "C", "C", "C", "C", "C", "C", "C", "C", "C", "C", "C", "C", "C", "C", "C", "C", "C", "C", "C", "C", "C", "C", "C", "C", "C", "C", "C", "C", "C", "C", "C", "C", "C", "C", "C", "C", "C", "C", "C", "C", "C", "C", "C", "C", "C", "C", "C", "C", "C", "C", "C", "C", "C", "C", "C", "C", "C", "C", "C", "C", "C", "C", "C", "C", "C", "C", "C", "C", "C", "C", "C", "C", "C", "C", "C", "C", "C", "C", "C", "C", "C", "C", "C", "C", "C", "C", "C", "C", "C", "C", "C", "C", "C", "C", "C", "C", "C", "C", "C", "C", "C", "C", "C", "C", "C", "C", "C", "C", "C", "C", "C", "C", "C", "C", "C", "C", "C", "C", "C", "C", "C", "C", "C", "C", "C", "C", "C", "C", "C", "C", "C", "C", "C", "C", "C", "C", "C", "C", "C", "C", "C", "C", "C", "C", "Sn", "Sn", "Sn", "Sn", "Pd", "Pd", "Pd", "Sn", "Sn", "Sn", "Pd", "Sn", "Pd", "Pd", "Sn", "Pd", "Sn", "Sn", "Pd", "Sn", "Pd", "Pd", "Sn", "Pd", "Sn", "Sn"], "cartesian_positions_angstrom": [[-7.358, 3.846, -12.499], [-5.014, 2.362, -12.516], [-2.384, 3.539, -11.594], [-3.933, 6.954, -11.484], [-6.106, 0.694, -10.456], [-8.253, 2.199, -9.888], [-4.134, 2.384, -9.849], [-6.185, 6.013, -9.857], [-2.463, 5.543, -9.754], [-6.302, 4.412, -8.232], [-7.591, 3.597, -8.218], [-5.012, 3.616, -8.201], [-1.26, 0.831, -8.171], [-2.545, 0.048, -8.18], [-6.293, 0.785, -8.17], [-5.022, 0.038, -8.154], [-3.784, 0.9, -8.132], [-8.857, 4.403, -8.145], [-7.558, -0.001, -8.117], [-3.75, 4.43, -8.122], [-2.535, 3.587, -8.06], [-6.302, 1.806, -6.983], [-7.57, 2.669, -6.964], [-6.3, 5.332, -6.953], [-5.041, 2.676, -6.949], [-7.553, 6.203, -6.949], [-5.047, 6.225, -6.946], [-1.264, 1.77, -6.929], [-8.821, 5.349, -6.922], [-3.785, 1.799, -6.908], [-2.519, 2.639, -6.91], [-3.782, 5.362, -6.913], [-2.525, 6.219, -6.896], [-7.559, 3.553, -5.678], [-6.291, 0.89, -5.679], [-6.304, 4.446, -5.674], [-7.553, 7.12, -5.673], [-1.266, 0.882, -5.664], [-2.533, 0.0, -5.672], [-5.046, 3.565, -5.675], [-3.788, 0.896, -5.659], [0.001, 0.006, -5.66], [-8.811, 4.449, -5.662], [-2.519, 3.564, -5.649], [-3.786, 4.452, -5.658], [-7.556, 2.671, -4.409], [-6.296, 1.784, -4.414], [-5.036, 6.233, -4.409], [-7.561, 6.23, -4.408], [-6.298, 5.346, -4.41], [-1.264, 1.78, -4.408], [-5.041, 2.675, -4.41], [-2.522, 2.672, -4.398], [-3.782, 1.783, -4.4], [-2.52, 6.238, -4.403], [-8.818, 5.341, -4.401], [-3.777, 5.341, -4.402], [-7.553, 3.561, -3.147], [-1.259, 0.89, -3.147], [-5.036, 0.0, -3.147], [-8.812, 4.451, -3.147], [-5.036, 3.561, -3.147], [-6.294, 0.89, -3.147], [-2.518, 0.0, -3.147], [-6.294, 4.451, -3.147], [-2.518, 3.561, -3.147], [-3.777, 0.89, -3.147], [0.0, 0.0, -3.147], [-3.777, 4.451, -3.147], [-6.294, 5.341, -1.888], [-7.553, 2.67, -1.888], [-3.777, 1.78, -1.888], [-7.553, 6.231, -1.888], [-3.777, 5.341, -1.888], [-5.036, 2.67, -1.888], [-1.259, 1.78, -1.888], [-5.036, 6.231, -1.888], [-8.812, 5.341, -1.888], [-2.518, 2.67, -1.888], [-6.294, 1.78, -1.888], [-2.518, 6.231, -1.888], [-2.518, 0.0, -0.629], [-6.294, 4.451, -0.629], [-2.518, 3.561, -0.629], [-3.777, 0.89, -0.629], [-7.553, 0.0, -0.629], [-3.777, 4.451, -0.629], [-7.553, 3.561, -0.629], [-1.259, 0.89, -0.629], [-5.036, 0.0, -0.629], [-8.812, 4.451, -0.629], [-5.036, 3.561, -0.629], [-6.294, 0.89, -0.629], [-1.259, 1.78, 0.629], [-5.036, 6.231, 0.629], [-8.812, 5.341, 0.629], [-2.518, 2.67, 0.629], [-6.294, 1.78, 0.629], [-2.518, 6.231, 0.629], [-6.294, 5.341, 0.629], [-7.553, 2.67, 0.629], [-3.777, 1.78, 0.629], [-7.553, 6.231, 0.629], [-3.777, 5.341, 0.629], [-5.036, 2.67, 0.629], [-7.553, 3.561, 1.888], [-1.259, 0.89, 1.888], [-5.036, 0.0, 1.888], [-8.812, 4.451, 1.888], [-5.036, 3.561, 1.888], [-6.294, 0.89, 1.888], [-2.518, 0.0, 1.888], [-6.294, 4.451, 1.888], [-2.518, 3.561, 1.888], [-3.777, 0.89, 1.888], [0.0, 0.0, 1.888], [-3.777, 4.451, 1.888], [-6.294, 5.341, 3.147], [-7.553, 2.67, 3.147], [-3.777, 1.78, 3.147], [-7.553, 6.231, 3.147], [-3.777, 5.341, 3.147], [-5.036, 2.67, 3.147], [-1.259, 1.78, 3.147], [-5.036, 6.231, 3.147], [-8.812, 5.341, 3.147], [-2.518, 2.67, 3.147], [-6.294, 1.78, 3.147], [-2.518, 6.231, 3.147], [-3.778, 4.447, 4.401], [-1.259, 0.888, 4.4], [-3.78, 0.894, 4.406], [-6.295, 0.89, 4.41], [-8.811, 4.451, 4.403], [-5.037, 3.56, 4.402], [-6.294, 4.45, 4.398], [-2.521, 0.006, 4.396], [-5.036, 0.003, 4.41], [-7.553, 3.562, 4.403], [-2.517, 3.562, 4.4], [-10.071, 7.123, 4.405], [-3.784, 5.338, 5.66], [-1.258, 1.783, 5.655], [-5.042, 6.235, 5.654], [-2.516, 2.678, 5.659], [-5.041, 2.671, 5.668], [-3.775, 1.786, 5.672], [-6.292, 5.333, 5.659], [-6.297, 1.782, 5.663], [-8.814, 5.349, 5.66], [-7.551, 2.671, 5.657], [-7.547, 6.226, 5.667], [-2.524, 6.227, 5.661], [-2.522, -0.002, 6.916], [-2.516, 3.562, 6.921], [-7.557, 3.559, 6.916], [-1.263, 0.89, 6.911], [-3.777, 4.445, 6.921], [-5.037, 0.002, 6.931], [-6.304, 4.451, 6.919], [-7.553, -0.007, 6.923], [-6.294, 0.89, 6.922], [-5.044, 3.561, 6.931], [-8.813, 4.465, 6.927], [-3.778, 0.892, 6.933], [-1.268, 1.801, 8.162], [-7.552, 2.647, 8.17], [-5.032, 6.214, 8.177], [-3.781, 5.334, 8.179], [-2.52, 2.677, 8.177], [-6.299, 5.36, 8.178], [-6.297, 1.768, 8.19], [-7.553, 6.234, 8.194], [-2.53, 6.23, 8.205], [-8.815, 5.356, 8.214], [-5.047, 2.666, 8.213], [-3.777, 1.788, 8.214], [-1.287, 0.899, 9.37], [-2.498, 0.015, 9.382], [-7.536, 3.554, 9.389], [-6.32, 4.448, 9.39], [-2.512, 3.607, 9.421], [-3.789, 4.411, 9.433], [-0.039, 0.058, 9.441], [-6.308, 0.849, 9.454], [-8.783, 4.399, 9.438], [-3.746, 0.843, 9.462], [-5.07, 3.609, 9.46], [-5.032, 0.04, 9.458], [-3.719, 5.987, 11.002], [-2.471, 2.08, 11.042], [-6.314, 2.378, 11.05], [-7.522, 5.563, 11.065], [-2.158, 4.552, 12.66], [-1.272, 0.698, 12.987], [-6.14, 2.064, 13.648], [-3.858, 0.526, 13.632], [-4.437, 4.11, 13.979], [-1.089, 2.915, 14.433], [-7.032, 5.051, 13.712], [-9.438, 6.588, 14.354], [-4.71, 6.392, 15.454], [-3.415, 2.152, 15.79], [-6.185, 1.93, 16.425], [-8.519, 3.47, 17.06], [-6.938, 5.54, 16.645], [-3.582, 4.399, 17.338], [-9.534, 6.479, 17.013], [-1.761, 0.914, 17.581], [-4.515, 0.693, 18.17], [-5.782, 3.5, 18.616], [-8.464, 3.384, 19.738], [-3.367, 4.944, 20.351], [-9.3, 7.065, 19.603], [-5.966, 5.892, 19.856]]}, "structure_relaxed_in_r2scan": {"lattice_angstrom": [[-2.518, 7.121, 0.0], [-7.553, 0.0, 0.0], [3.013, -1.377, 32.926]], "species": ["Sn", "Pd", "Pd", "Pd", "Pd", "Sn", "Sn", "Sn", "Sn", "C", "C", "C", "C", "C", "C", "C", "C", "C", "C", "C", "C", "C", "C", "C", "C", "C", "C", "C", "C", "C", "C", "C", "C", "C", "C", "C", "C", "C", "C", "C", "C", "C", "C", "C", "C", "C", "C", "C", "C", "C", "C", "C", "C", "C", "C", "C", "C", "C", "C", "C", "C", "C", "C", "C", "C", "C", "C", "C", "C", "C", "C", "C", "C", "C", "C", "C", "C", "C", "C", "C", "C", "C", "C", "C", "C", "C", "C", "C", "C", "C", "C", "C", "C", "C", "C", "C", "C", "C", "C", "C", "C", "C", "C", "C", "C", "C", "C", "C", "C", "C", "C", "C", "C", "C", "C", "C", "C", "C", "C", "C", "C", "C", "C", "C", "C", "C", "C", "C", "C", "C", "C", "C", "C", "C", "C", "C", "C", "C", "C", "C", "C", "C", "C", "C", "C", "C", "C", "C", "C", "C", "C", "C", "C", "C", "C", "C", "C", "C", "C", "C", "C", "C", "C", "C", "C", "C", "C", "C", "C", "C", "C", "C", "C", "C", "C", "C", "C", "C", "C", "C", "C", "C", "C", "C", "C", "C", "C", "C", "C", "Sn", "Sn", "Sn", "Sn", "Pd", "Pd", "Pd", "Sn", "Sn", "Sn", "Pd", "Sn", "Pd", "Pd", "Sn", "Pd", "Sn", "Sn", "Pd", "Sn", "Pd", "Pd", "Sn", "Pd", "Sn", "Sn"], "cartesian_positions_angstrom": [[-7.288, 3.768, -12.52], [-4.913, 2.302, -12.547], [-2.311, 3.478, -11.618], [-3.807, 6.879, -11.536], [-5.918, 0.548, -10.424], [-8.119, 2.14, -9.909], [-4.109, 2.412, -9.867], [-6.068, 5.984, -9.872], [-2.458, 5.505, -9.728], [-6.286, 4.412, -8.23], [-7.572, 3.594, -8.216], [-5.0, 3.607, -8.186], [-1.248, 0.833, -8.176], [-2.54, 0.058, -8.184], [-6.293, 0.78, -8.146], [-5.024, 0.068, -8.143], [-3.773, 0.903, -8.113], [-8.842, 4.397, -8.146], [-7.556, -0.016, -8.105], [-3.741, 4.419, -8.099], [-2.527, 3.605, -8.015], [-6.295, 1.804, -6.98], [-7.555, 2.668, -6.96], [-6.293, 5.33, -6.957], [-5.033, 2.676, -6.942], [-7.547, 6.199, -6.954], [-5.043, 6.231, -6.944], [-1.253, 1.766, -6.933], [-8.812, 5.342, -6.919], [-3.776, 1.797, -6.898], [-2.514, 2.626, -6.903], [-3.778, 5.368, -6.904], [-2.519, 6.215, -6.885], [-7.552, 3.557, -5.677], [-6.292, 0.89, -5.682], [-6.298, 4.447, -5.678], [-7.555, 7.122, -5.676], [-1.254, 0.884, -5.663], [-2.524, 0.003, -5.669], [-5.042, 3.564, -5.671], [-3.784, 0.888, -5.653], [0.005, 0.003, -5.651], [-8.807, 4.446, -5.66], [-2.515, 3.566, -5.648], [-3.782, 4.449, -5.655], [-7.554, 2.669, -4.413], [-6.295, 1.783, -4.414], [-5.039, 6.23, -4.409], [-7.556, 6.229, -4.411], [-6.298, 5.341, -4.413], [-1.26, 1.779, -4.407], [-5.04, 2.672, -4.41], [-2.519, 2.667, -4.4], [-3.781, 1.783, -4.4], [-2.517, 6.232, -4.399], [-8.811, 5.342, -4.402], [-3.779, 5.344, -4.401], [-7.553, 3.561, -3.147], [-1.259, 0.89, -3.147], [-5.036, 0.0, -3.147], [-8.812, 4.451, -3.147], [-5.036, 3.561, -3.147], [-6.294, 0.89, -3.147], [-2.518, 0.0, -3.147], [-6.294, 4.451, -3.147], [-2.518, 3.561, -3.147], [-3.777, 0.89, -3.147], [0.0, 0.0, -3.147], [-3.777, 4.451, -3.147], [-6.294, 5.341, -1.888], [-7.553, 2.67, -1.888], [-3.777, 1.78, -1.888], [-7.553, 6.231, -1.888], [-3.777, 5.341, -1.888], [-5.036, 2.67, -1.888], [-1.259, 1.78, -1.888], [-5.036, 6.231, -1.888], [-8.812, 5.341, -1.888], [-2.518, 2.67, -1.888], [-6.294, 1.78, -1.888], [-2.518, 6.231, -1.888], [-2.518, 0.0, -0.629], [-6.294, 4.451, -0.629], [-2.518, 3.561, -0.629], [-3.777, 0.89, -0.629], [-7.553, 0.0, -0.629], [-3.777, 4.451, -0.629], [-7.553, 3.561, -0.629], [-1.259, 0.89, -0.629], [-5.036, 0.0, -0.629], [-8.812, 4.451, -0.629], [-5.036, 3.561, -0.629], [-6.294, 0.89, -0.629], [-1.259, 1.78, 0.629], [-5.036, 6.231, 0.629], [-8.812, 5.341, 0.629], [-2.518, 2.67, 0.629], [-6.294, 1.78, 0.629], [-2.518, 6.231, 0.629], [-6.294, 5.341, 0.629], [-7.553, 2.67, 0.629], [-3.777, 1.78, 0.629], [-7.553, 6.231, 0.629], [-3.777, 5.341, 0.629], [-5.036, 2.67, 0.629], [-7.553, 3.561, 1.888], [-1.259, 0.89, 1.888], [-5.036, 0.0, 1.888], [-8.812, 4.451, 1.888], [-5.036, 3.561, 1.888], [-6.294, 0.89, 1.888], [-2.518, 0.0, 1.888], [-6.294, 4.451, 1.888], [-2.518, 3.561, 1.888], [-3.777, 0.89, 1.888], [0.0, 0.0, 1.888], [-3.777, 4.451, 1.888], [-6.294, 5.341, 3.147], [-7.553, 2.67, 3.147], [-3.777, 1.78, 3.147], [-7.553, 6.231, 3.147], [-3.777, 5.341, 3.147], [-5.036, 2.67, 3.147], [-1.259, 1.78, 3.147], [-5.036, 6.231, 3.147], [-8.812, 5.341, 3.147], [-2.518, 2.67, 3.147], [-6.294, 1.78, 3.147], [-2.518, 6.231, 3.147], [-3.776, 4.449, 4.405], [-1.258, 0.887, 4.402], [-3.773, 0.889, 4.408], [-6.292, 0.888, 4.406], [-8.809, 4.451, 4.408], [-5.034, 3.558, 4.411], [-6.293, 4.448, 4.405], [-2.517, -0.002, 4.408], [-5.032, 0.0, 4.408], [-7.552, 3.56, 4.406], [-2.516, 3.561, 4.406], [-10.069, 7.121, 4.407], [-3.778, 5.336, 5.666], [-1.26, 1.778, 5.659], [-5.032, 6.228, 5.665], [-2.514, 2.672, 5.666], [-5.031, 2.664, 5.673], [-3.771, 1.78, 5.672], [-6.289, 5.339, 5.664], [-6.292, 1.78, 5.666], [-8.811, 5.344, 5.67], [-7.554, 2.664, 5.662], [-7.548, 6.226, 5.665], [-2.52, 6.226, 5.665], [-2.516, 0.005, 6.919], [-2.515, 3.572, 6.92], [-7.548, 3.558, 6.921], [-1.255, 0.886, 6.914], [-3.776, 4.442, 6.922], [-5.035, 0.002, 6.926], [-6.296, 4.447, 6.924], [-7.549, -0.0, 6.925], [-6.288, 0.884, 6.926], [-5.037, 3.559, 6.933], [-8.802, 4.451, 6.932], [-3.776, 0.889, 6.936], [-1.262, 1.811, 8.165], [-7.547, 2.641, 8.178], [-5.03, 6.206, 8.172], [-3.777, 5.334, 8.179], [-2.517, 2.679, 8.176], [-6.294, 5.361, 8.18], [-6.29, 1.772, 8.192], [-7.547, 6.232, 8.193], [-2.524, 6.225, 8.201], [-8.809, 5.358, 8.208], [-5.038, 2.663, 8.216], [-3.772, 1.791, 8.215], [-1.274, 0.881, 9.346], [-2.495, 0.02, 9.369], [-7.538, 3.581, 9.375], [-6.315, 4.433, 9.387], [-2.511, 3.61, 9.416], [-3.785, 4.412, 9.426], [-0.03, 0.063, 9.432], [-6.3, 0.84, 9.441], [-8.783, 4.389, 9.428], [-3.743, 0.832, 9.457], [-5.064, 3.62, 9.457], [-5.028, 0.031, 9.452], [-3.718, 6.0, 10.996], [-2.514, 2.096, 11.042], [-6.215, 2.367, 11.061], [-7.565, 5.549, 11.079], [-2.262, 4.591, 12.715], [-1.39, 0.694, 13.006], [-6.214, 2.092, 13.7], [-3.941, 0.541, 13.705], [-4.54, 4.131, 14.027], [-1.2, 2.912, 14.44], [-7.165, 5.077, 13.784], [-9.533, 6.628, 14.376], [-4.802, 6.392, 15.507], [-3.508, 2.2, 15.85], [-6.308, 2.004, 16.478], [-8.641, 3.517, 17.078], [-7.059, 5.59, 16.699], [-3.706, 4.456, 17.379], [-9.665, 6.551, 17.042], [-1.882, 0.964, 17.607], [-4.666, 0.744, 18.193], [-5.931, 3.613, 18.657], [-8.631, 3.458, 19.753], [-3.512, 4.996, 20.378], [-9.445, 7.132, 19.641], [-6.1, 5.987, 19.935]]}}], "notes_on_the_results": {"notes": ["the search could add or remove atoms at the chemical potentials given, as if from a reservoir, and the interface energy includes what that gained; had the two crystals been their only source, with pure elements left over, the same cells would give 4.78 J/m², or less if those elements reacted in turn"]}, "run_times": ["structure search with the learned potential PET-MAD, 2 runs (180 to 215 atoms): 1,345 to 1,359 s each on 16 vCPUs (AMD EPYC).", "r²SCAN relaxation in our DFT code, 2 runs (180 to 215 atoms): 428 to 450 s each on 16 vCPUs (Intel Xeon).", "r²SCAN single point in our DFT code (180 atoms): 402 s on 16 vCPUs (Intel Xeon).", "r²SCAN single point in our DFT code (215 atoms): 282 s on 16 vCPUs (Intel Xeon)."]}